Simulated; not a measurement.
{"material": "amorphous SiO₂/largely crystalline HfO₂ with an oxide layer of 75% Al and 25% Nb", "family": "dipole layers between amorphous silica and largely crystalline hafnia", "design": {"dopant": "Nb", "codopant": "Al", "share": 75}, "added_cations_1e14_per_cm2": {"Al": 5.44, "Nb": 1.81}, "method": "Learned potentials made this structure. NEP89 quenched the two films, and PET-MAD relaxed them, and then, with every mass set to 25 u, melted the middle of the stack at 5000 K, held it at 3200 K for 4.5 ps, cooled it to 1400 K in 9 ps and then to 100 K, and relaxed it. r²SCAN at 500 eV (PAW, Γ point, dipole correction) then relaxed it for up to 12 steps, towards 0.12 eV/Å. Atoms tagged 0 stayed where the potentials put them, and those tagged 2 moved as one body. The undoped stacks' and crystalline oxides' values were calculated beforehand in the DFT code, with the same PAW files. A threshold shift is the vacuum step of a blank, which is the same stack with a layer of HfO₂, less this stack's.", "check_against_measurements": "This method missed its check: for six elements, differences between mean shifts were 0.32 V off, where 0.25 was allowed and predicting no change gives 0.44. That supports a large change's direction, and not its size. The other quantities are unchecked. Measured with Al alone, in other stacks: +40 mV for each 10¹⁴/cm² (Suarez-Segovia et al., IEEE Electron Device Letters), and +0.12 V for 0.56 nm of its oxide (Zheng et al., IEEE Transactions on Electron Devices, 2022). No measured shift was compared for Nb.", "limits": "There is no silicon channel, gate metal or fixed charge, and the layer was put at the interface by hand. The potentials have no explicit long-range electrostatics. PET-MAD's energies favour large dipoles more than r²SCAN's do, so it probably exaggerates differences between layers. The slab's free faces can set its gap. The melt's height is fixed by an assumed volume for each oxide, which the added thickness mostly repeats.", "note": "This is one small glass. Its step scatters from glass to glass by 0.6 to 1.2 V, depending on the layer, so only the mean of many is a prediction. A state's shares are as the DFT code divides it among the atoms, and another division would give other shares.", "zero_of_the_shifts": "The blank only adds HfO₂ to HfO₂, which should shift nothing, yet its vacuum step lies 0.26 ± 0.05 V from that of the stack with no layer, for an unknown cause. So the zero of these shifts is unsure by about that much, and those from the blank were mostly more negative than the measured ones.", "threshold_shift_of_all_cells_V": {"mean": 0.291, "standard_error": 0.074, "cells": 128, "mean_from_the_stack_with_no_layer": 0.556}, "r2SCAN": {"vacuum_step_hafnia_less_silica_eV": -1.975, "slab_gap_eV": 3.813, "highest_filled_state_shares": {"O": 0.96, "Si": 0.03, "Hf": 0.0, "Nb": 0.0, "Al": 0.01}, "lowest_empty_state_shares": {"O": 0.33, "Si": 0.01, "Hf": 0.07, "Nb": 0.57, "Al": 0.02}, "threshold_shift_V": 0.804, "largest_force_left_eV_per_angstrom": 0.454, "dopants": {"Al": {"effective_coordination_number": 4.19, "oxygen_bond_angstrom": 1.802, "share_of_its_oxygens_on_Si": 0.2, "share_of_its_oxygens_on_Hf": 0.7}, "Nb": {"effective_coordination_number": 4.56, "oxygen_bond_angstrom": 1.91, "share_of_its_oxygens_on_Si": 0.2, "share_of_its_oxygens_on_Hf": 0.6}}, "Si_O_Si_bridges": 44, "oxygens_on_one_Si": 8, "O_O_bonds": 0}, "structure_from_the_learned_potentials": {"cell_angstrom": [10.5, 10.5, 29.0], "elements": "O O O O O Si Si O O O O O O O Si O O Si O O O Si Si Si Si O O Si O O O Si O Si O O O O O O O Si O O O Si O Si O O Si Si O O Si O Si O O Si Si O O O Si O Si O O Si O Si Hf Hf Hf Hf Hf O O O O Hf O O Hf O Hf Hf Hf O O O O Hf O Hf O O O O O O O O O O O O O O O Hf Hf O Hf O Hf O O O Hf O Hf O O O O Hf O Hf O Hf Hf Hf O O O O O O O O O Hf O O O Nb Nb O Al O Al O O Al O Al Al Al O O O O O O", "tags": "1110111100111110000111101000101100000110110110000100000100101100011000012121212121222121221112221112222122112112122122121111221111112122122122111111111111111111111111", "positions_angstrom": [[3.424, 8.866, 12.926], [2.486, 7.818, 10.661], [4.332, 4.035, 11.767], [6.349, 4.383, 5.888], [6.93, 9.004, 9.351], [3.436, 7.542, 11.945], [2.789, 4.638, 11.814], [4.954, 7.231, 11.518], [3.03, 7.819, 6.241], [0.044, 4.913, 8.619], [10.31, 0.439, 9.886], [9.543, 1.744, 12.137], [7.607, 10.359, 11.469], [6.689, 5.125, 11.624], [3.656, 10.45, 13.338], [4.617, 9.996, 6.409], [5.6, 1.878, 5.895], [1.66, 4.864, 8.675], [2.139, 3.711, 7.643], [2.856, 6.137, 12.499], [7.486, 7.675, 11.571], [5.904, 3.718, 11.636], [2.472, 8.944, 9.522], [7.954, 4.515, 6.153], [6.373, 6.614, 11.07], [3.749, 8.804, 8.59], [10.024, 2.492, 7.574], [2.183, 3.877, 6.022], [6.147, 2.801, 10.316], [4.959, 3.397, 7.968], [3.752, 0.997, 12.101], [10.302, 1.801, 10.736], [3.728, 3.622, 5.592], [8.817, 10.15, 6.289], [9.662, 0.844, 5.557], [1.021, 2.878, 5.427], [1.15, 9.013, 8.587], [6.692, 2.814, 12.868], [6.41, 6.47, 9.446], [2.187, 6.271, 8.08], [2.222, 4.72, 10.241], [6.663, 3.398, 14.496], [5.723, 0.973, 8.367], [9.376, 8.627, 10.127], [2.484, 10.322, 10.297], [6.803, 7.678, 8.44], [1.872, 5.429, 5.613], [10.202, 9.527, 9.071], [5.679, 7.827, 7.27], [5.044, 0.042, 14.228], [5.149, 3.364, 6.34], [10.038, 2.383, 5.946], [9.385, 9.998, 7.79], [8.171, 4.303, 7.768], [5.798, 0.552, 6.785], [3.7, 2.057, 9.73], [9.48, 3.697, 8.516], [8.848, 3.365, 5.406], [1.403, 2.078, 10.96], [4.233, 8.568, 7.075], [7.872, 8.997, 10.695], [9.465, 3.002, 9.967], [7.244, 10.468, 6.405], [8.555, 5.945, 5.636], [9.135, 7.288, 6.355], [2.029, 3.746, 12.894], [5.159, 2.29, 9.12], [8.223, 7.359, 7.714], [0.26, 7.228, 6.533], [1.817, 6.752, 6.568], [8.934, 8.699, 5.554], [2.802, 1.288, 10.807], [0.94, 1.294, 23.157], [5.125, 4.764, 19.396], [3.534, 3.045, 22.072], [10.231, 8.085, 19.532], [8.783, 6.545, 22.049], [3.418, 4.975, 17.998], [2.418, 4.793, 21.777], [3.796, 6.555, 20.017], [7.663, 4.796, 21.765], [4.518, 4.978, 15.883], [4.905, 3.049, 23.546], [7.347, 10.039, 23.582], [6.199, 1.293, 23.169], [9.081, 9.936, 19.873], [3.535, 6.546, 22.07], [9.06, 1.424, 15.636], [8.781, 10.044, 22.048], [2.092, 3.042, 23.594], [6.51, 8.295, 17.868], [0.752, 4.383, 17.398], [8.075, 3.212, 15.256], [6.2, 4.794, 23.166], [10.15, 3.044, 23.524], [0.944, 4.792, 23.159], [9.136, 1.054, 17.763], [6.296, 3.148, 19.432], [0.062, 4.563, 14.635], [4.944, 1.301, 21.587], [4.945, 8.295, 21.586], [7.348, 6.545, 23.58], [2.09, 6.545, 23.586], [3.851, 9.983, 19.798], [7.664, 8.294, 21.762], [10.192, 1.298, 21.568], [3.719, 3.038, 19.811], [9.102, 3.037, 19.986], [10.192, 8.298, 21.569], [1.865, 1.156, 17.16], [1.252, 0.112, 19.641], [6.201, 8.292, 23.164], [7.534, 6.45, 17.888], [7.348, 3.046, 23.582], [0.944, 8.296, 23.157], [4.305, 9.8, 16.713], [3.533, 10.048, 22.069], [4.904, 10.048, 23.541], [6.258, 6.475, 19.609], [2.089, 10.045, 23.59], [2.492, 10.026, 18.259], [8.971, 6.543, 19.855], [5.212, 1.553, 19.497], [6.339, 10.282, 19.434], [10.151, 6.546, 23.524], [4.904, 6.546, 23.546], [1.056, 2.922, 19.314], [5.159, 8.271, 19.419], [3.482, 7.907, 18.018], [2.376, 3.122, 17.762], [2.794, 3.698, 15.72], [10.261, 4.614, 19.345], [8.781, 3.045, 22.049], [10.237, 1.369, 19.475], [2.416, 1.297, 21.774], [10.192, 4.793, 21.571], [8.019, 0.704, 14.209], [2.419, 8.298, 21.776], [4.942, 4.799, 21.586], [1.028, 8.64, 18.15], [10.148, 10.05, 23.523], [7.663, 1.294, 21.771], [1.031, 6.36, 19.375], [7.842, 9.906, 18.171], [9.089, 8.271, 17.755], [0.412, 6.915, 16.105], [3.948, 6.777, 15.535], [5.279, 0.776, 15.979], [9.894, 5.38, 16.111], [4.416, 1.702, 17.606], [0.249, 8.592, 16.529], [5.482, 2.593, 15.33], [8.002, 1.121, 12.557], [1.984, 9.158, 16.022], [2.533, 0.564, 14.284], [1.351, 0.421, 15.525], [8.243, 6.278, 15.964], [1.419, 3.432, 14.479], [2.639, 6.458, 18.701], [3.501, 8.278, 16.217], [6.978, 0.455, 16.598], [5.897, 5.216, 17.405], [8.91, 4.917, 17.905], [0.458, 1.991, 15.072], [5.929, 4.834, 14.471], [10.225, 10.104, 15.769]]}, "structure_after_r2SCAN": {"cell_angstrom": [10.5, 10.5, 29.0], "elements": "O O O O O Si Si O O O O O O O Si O O Si O O O Si Si Si Si O O Si O O O Si O Si O O O O O O O Si O O O Si O Si O O Si Si O O Si O Si O O Si Si O O O Si O Si O O Si O Si Hf Hf Hf Hf Hf O O O O Hf O O Hf O Hf Hf Hf O O O O Hf O Hf O O O O O O O O O O O O O O O Hf Hf O Hf O Hf O O O Hf O Hf O O O O Hf O Hf O Hf Hf Hf O O O O O O O O O Hf O O O Nb Nb O Al O Al O O Al O Al Al Al O O O O O O", "tags": "1110111100111110000111101000101100000110110110000100000100101100011000012121212121222121221112221112222122112112122122121111221111112122122122111111111111111111111111", "positions_angstrom": [[3.307, 8.777, 12.871], [2.452, 7.732, 10.6], [4.242, 3.942, 11.805], [6.349, 4.383, 5.888], [6.921, 8.998, 9.35], [3.376, 7.458, 11.896], [2.706, 4.571, 11.806], [4.909, 7.194, 11.498], [3.03, 7.819, 6.241], [0.044, 4.913, 8.619], [10.265, 0.429, 9.898], [9.478, 1.746, 12.14], [7.594, 10.339, 11.44], [6.596, 5.099, 11.62], [3.482, 10.357, 13.276], [4.617, 9.996, 6.409], [5.6, 1.878, 5.895], [1.66, 4.864, 8.675], [2.139, 3.711, 7.643], [2.794, 6.07, 12.476], [7.457, 7.649, 11.559], [5.82, 3.692, 11.636], [2.464, 8.906, 9.514], [7.954, 4.515, 6.153], [6.337, 6.595, 11.056], [3.749, 8.804, 8.59], [10.024, 2.492, 7.574], [2.183, 3.877, 6.022], [6.076, 2.775, 10.324], [4.959, 3.397, 7.968], [3.611, 0.988, 12.125], [10.242, 1.795, 10.732], [3.728, 3.622, 5.592], [8.817, 10.15, 6.289], [9.662, 0.844, 5.557], [1.021, 2.878, 5.427], [1.15, 9.013, 8.587], [6.614, 2.773, 12.848], [6.4, 6.462, 9.436], [2.187, 6.271, 8.08], [2.206, 4.676, 10.226], [6.491, 3.318, 14.482], [5.723, 0.973, 8.367], [9.376, 8.607, 10.12], [2.45, 10.259, 10.333], [6.803, 7.678, 8.44], [1.872, 5.429, 5.613], [10.202, 9.527, 9.071], [5.679, 7.827, 7.27], [4.859, -0.035, 14.162], [5.149, 3.364, 6.34], [10.038, 2.383, 5.946], [9.385, 9.998, 7.79], [8.171, 4.303, 7.768], [5.798, 0.552, 6.785], [3.653, 1.993, 9.698], [9.48, 3.697, 8.516], [8.848, 3.365, 5.406], [1.349, 2.061, 10.919], [4.233, 8.568, 7.075], [7.87, 8.972, 10.687], [9.421, 2.999, 9.964], [7.244, 10.468, 6.405], [8.555, 5.945, 5.636], [9.135, 7.288, 6.355], [1.884, 3.701, 12.863], [5.116, 2.272, 9.106], [8.223, 7.359, 7.714], [0.26, 7.228, 6.533], [1.817, 6.752, 6.568], [8.934, 8.699, 5.554], [2.734, 1.252, 10.777], [0.404, 1.048, 23.007], [4.564, 4.584, 19.272], [2.998, 2.798, 21.922], [9.866, 7.896, 19.371], [8.247, 6.298, 21.899], [2.903, 4.82, 17.866], [1.882, 4.547, 21.626], [3.244, 6.368, 19.868], [7.127, 4.549, 21.614], [4.191, 4.749, 15.743], [4.369, 2.802, 23.395], [6.811, 9.792, 23.432], [5.663, 1.047, 23.018], [8.492, 9.698, 19.776], [2.999, 6.3, 21.919], [8.851, 1.255, 15.588], [8.245, 9.798, 21.898], [1.556, 2.796, 23.443], [6.214, 8.029, 17.797], [0.284, 4.05, 17.229], [7.899, 3.157, 15.286], [5.664, 4.548, 23.015], [9.613, 2.798, 23.374], [0.408, 4.546, 23.009], [8.769, 0.822, 17.65], [5.782, 2.974, 19.411], [-0.275, 4.334, 14.464], [4.408, 1.054, 21.436], [4.409, 8.048, 21.435], [6.812, 6.298, 23.43], [1.554, 6.298, 23.436], [3.31, 9.766, 19.678], [7.128, 8.047, 21.611], [9.656, 1.052, 21.417], [3.193, 2.798, 19.648], [8.641, 2.743, 19.837], [9.656, 8.052, 21.419], [1.526, 0.841, 17.138], [0.513, -0.594, 19.388], [5.665, 8.046, 23.014], [7.099, 6.136, 17.805], [6.812, 2.799, 23.432], [0.408, 8.049, 23.006], [3.954, 9.68, 16.594], [2.997, 9.801, 21.918], [4.368, 9.801, 23.39], [5.743, 6.243, 19.516], [1.553, 9.799, 23.439], [2.058, 9.64, 18.125], [8.47, 6.42, 19.677], [4.752, 1.369, 19.366], [5.813, 10.07, 19.234], [9.614, 6.299, 23.373], [4.368, 6.3, 23.395], [0.61, 2.59, 19.161], [4.766, 8.053, 19.303], [3.283, 7.692, 17.846], [1.992, 2.896, 17.646], [2.474, 3.459, 15.623], [9.839, 4.314, 19.207], [8.245, 2.799, 21.899], [9.798, 1.089, 19.356], [1.88, 1.05, 21.624], [9.656, 4.546, 21.421], [7.81, 0.674, 14.13], [1.883, 8.052, 21.625], [4.406, 4.553, 21.436], [0.891, 7.884, 17.977], [9.612, 9.804, 23.372], [7.127, 1.048, 21.62], [0.552, 5.997, 19.364], [7.416, 9.679, 18.039], [8.874, 8.222, 17.582], [-0.067, 6.598, 15.924], [3.677, 6.572, 15.425], [4.944, 0.683, 15.91], [9.425, 5.057, 15.944], [4.045, 1.653, 17.444], [-0.105, 8.276, 16.372], [5.287, 2.486, 15.244], [7.904, 1.146, 12.495], [1.663, 8.89, 15.94], [2.326, 0.353, 14.256], [1.088, 0.186, 15.442], [7.799, 6.061, 15.908], [1.134, 3.272, 14.365], [2.079, 6.374, 18.513], [3.277, 8.112, 16.059], [6.628, 0.28, 16.485], [5.458, 4.934, 17.331], [8.488, 4.651, 17.798], [0.238, 1.787, 14.993], [5.706, 4.726, 14.418], [9.963, 9.895, 15.679]]}, "run_times": ["melt and quench of 2 cells with the learned potential PET-MAD, 64 runs (166 atoms): 2,433 to 7,485 s each on 4 vCPUs (AMD EPYC, Intel Xeon).", "r²SCAN relaxation, 128 runs (166 atoms): 93 to 1,123 s each on 16 vCPUs (AMD EPYC, Intel Xeon).", "HSE06 single point, 4 runs (166 atoms): 483 to 681 s each on 16 vCPUs (AMD EPYC)."]}